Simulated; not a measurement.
{"formula": "K3RhO4", "space_group": "P-1", "property": "spin–orbit splittings at the band edges", "method": {"name": "r²SCAN with spin–orbit coupling", "program": "dft", "known_error": "In our tests on 11 semiconductors with no atom heavier than tellurium, r²SCAN's split-off energies were typically 5% under the measured ones (in Carrier and Wei, arXiv:cond-mat/0403409), while its gaps are usually too narrow, and its spin splittings have had only one test against measurement (Sakano et al., arXiv:1205.3005)."}, "notes": ["The bands, and so the gap, were made self-consistent with spin–orbit coupling, with no atom moved.", "The crystal has an inversion, which with time reversal keeps every level twofold, so no band's spins are split.", "Coordinates of k are in the reciprocal axes of the conventional cell."], "caution": "The crystal's structure or ground state is in some doubt; see the notes after the results.", "structure": {"cell": {"a": 6.238, "b": 6.33, "c": 7.432, "alpha": 102.96, "beta": 94.83, "gamma": 105.77}, "sites": [["K", "2i", 0.1608, 0.2864, 0.4601], ["K", "2i", 0.1635, 0.2762, 0.9758], ["K", "2i", 0.3336, 0.7249, 0.8415], ["Rh", "2i", 0.3472, 0.8162, 0.3251], ["O", "2i", 0.0605, 0.5765, 0.263], ["O", "2i", 0.2678, 0.976, 0.1648], ["O", "2i", 0.3284, 0.9192, 0.5732], ["O", "2i", 0.4999, 0.385, 0.7603]], "relaxed_in": "r²SCAN", "starting_structure": "a guess, made by putting other elements into another crystal's structure, and relaxing or resizing it with learned potentials"}, "values": {"r²SCAN_gap_without_the_coupling_eV": 0.96, "r²SCAN_gap_with_the_coupling_eV": 0.96, "valence_top_at": "zone-boundary point k = (0.5, −0.5, 0.5)", "conduction_bottom_at": "zone-boundary point k = (0, 0.5, −0.5)", "valence_spin_splitting_meV": 0, "valence_spin_splitting_coefficient_α_eV_Å": 0, "conduction_spin_splitting_meV": 0, "conduction_spin_splitting_coefficient_α_eV_Å": 0}, "ground_state": {"method": "r²SCAN", "program": "dft", "energy_above_hull_meV_per_atom": 0, "magnetic_order": "none"}, "notes_on_the_results": {"notes": ["Without the coupling, neither edge is a threefold level that lies clear of the other bands, so no split-off energy is given.", "The remaining notes are on the crystal's structure and ground state.", "In our tests on compounds of Rh, Ir, Pd, Pt or Au with oxygen or a halogen, so narrow a gap in r²SCAN was typically 45 to 65% narrower than HSE06's, which may itself be too wide."]}, "run_times": {"this_property": ["r²SCAN+SOC single point with band energies (16 atoms, 64 k-points, with a search for the band edges over many further k-points): 23 s on 16 vCPUs (Intel Xeon)."]}}